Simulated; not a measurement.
{"formula": "Ba2AgGa2", "space_group": "C2/m", "property": "optical response and colour of a metal", "method": {"name": "r²SCAN", "program": "dft", "known_error": "In our tests on 21 metals, its reflectance near 633 nm missed the measured one by 4 percentage points in the median, but by 19 to 28 in copper, TiN and AuAl₂, and in an earlier test by 38 in VN."}, "notes": ["The spectrum is that of independent particles, without local fields or spin–orbit coupling. The free electrons' damping isn't calculated, but taken as 0.1 eV. The transitions between bands are smeared by 0.1 eV, and their lifetimes, which would smooth peaks and dips, are left out.", "A reflectance is a flat surface's at normal incidence, and the colour is that of its mirror reflection in daylight. They and ε are means over polarisations. The film is free-standing and has that mean ε, and the sunlight is AM1.5G. The sphere is far smaller than the wavelength, and a value for a range is a mean over photon energy.", "r²SCAN puts the filled d bands of Ag too high, so any transitions from them begin too low, in a true metal by some tenths of an eV.", "The lowest plasmon is taken as the first energy at which ε₁ rises through zero with an ε₂ under 2, or under 5 if that zero is sharp. The strongest peak of energy loss can lie far higher. Over 8 eV ε₁ often grazes zero, so the plasmon can be many eV wide, and another zero could have counted. Its energy hasn't been tested against measurement."], "values": {"unscreened_plasma_energy_of_free_electrons_eV": 1.85, "least_unscreened_plasma_energy_over_polarisations_eV": 1.34, "polarisation_of_plasmon_and_onset": "in the direction in which the crystal conducts best", "lowest_plasmon_eV": 9.49, "interband_onset_eV": null, "reflectance_percent": {"450 nm": 38, "550 nm": 50, "633 nm": 55, "650 nm": 55}, "permittivity_at_633_nm": {"ε1": -4.7, "ε2": 13}, "interband_ε2": {"0.5 eV": 41, "0.75 eV": 42, "1 eV": 31, "1.25 eV": 22, "1.5 eV": 20, "2 eV": 13, "3 eV": 6.9, "5 eV": 5.1}, "plasmonic_quality_−ε1/ε2_at_633_nm": 0.35, "colour_CIELAB": {"L*": 76, "a*": 0, "b*": 13, "C*": 13}, "sunlight_absorbed_by_an_opaque_piece_percent": 47, "daylight_through_a_10_nm_film_percent": 41, "width_of_hyperbolic_range_eV": 0.0, "absorption_of_a_small_sphere_in_water_um2_per_um3": {"400 to 700 nm": 28, "700 to 1350 nm": 6.3}, "mean_interband_ε2_from_800_to_2500_nm": 31}, "structure": {"cell": {"a": 11.967, "b": 4.947, "c": 11.888, "beta": 115.52}, "sites": [["Ba", "4i", 0.1012, 0, 0.3862], ["Ba", "4i", 0.2903, 0, 0.8484], ["Ag", "4i", 0.4279, 0, 0.1746], ["Ga", "4i", 0.0436, 0, 0.9243], ["Ga", "4i", 0.407, 0, 0.3993]], "relaxed_in": "r²SCAN", "starting_structure": "a calculated one from the Alexandria database"}, "ground_state": {"method": "r²SCAN", "program": "dft", "energy_above_hull_meV_per_atom": 61, "magnetic_order": "none"}, "notes_on_the_results": {"notes": ["The free electrons' plasma energy is 1.85 eV (2.1 along b, 2.0 at 4° from c and 1.3 nearly perpendicular to the bc plane). The plasmon is given for light polarised in the direction in which the crystal conducts best. That polarisation's ε₁ first rises through zero at 0.28 eV, but with an ε₂ of 55 that is too damped to count as a plasmon. The lowest zero that is sharp, or has little loss, is the plasmon at 9.49 eV.", "For light polarised in the direction in which the crystal conducts best, the ε₂ of the transitions between bands is already over 1 at 0.3 eV, the lowest energy that is looked at, so no onset is given. A clear window, in which it stays under 1 just above the plasmon, is looked for only where the plasmon lies under 5 eV.", "At 633 nm, by axis, ε is −7.8 + 14i along c, −4.1 + 17i perpendicular to the bc plane and −2.2 + 9.3i along b. Depending on the polarisation, the reflectance runs from 47 to 61%, a contrast of 15 points by the unrounded values.", "The absorption of a small sphere of it in water has no strong, clear peak between 0.5 and 5 eV, but rises to 92 μm² per μm³ by 5 eV. The sphere's plasmon needs ε₁ near −3.5 and a small ε₂.", "From 2.13 eV to 4.45 eV, ε₁ is negative for one polarisation and positive for another, and that is the widest of several such stretches. But to count as hyperbolic it has to be larger in size than ε₂ in both, and no such range is 0.05 eV wide. Within that stretch it comes nearest at 2.80 eV, where ε is −1.5 + 5.9i at 5° from c and 1.7 + 7.0i nearly perpendicular to the bc plane."]}, "run_times": {"this_property": ["r²SCAN single point with independent-particle optics (10 atoms, 240 k-points, 172 bands, k·p interpolation between the k-points): 62 s on 16 vCPUs (AMD EPYC)."]}}